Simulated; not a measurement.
{"property": "local vibrational modes of a defect", "host": "bulk 2H-WSe₂", "formula": "WSe2", "defect": "a vacancy of W paired with an interstitial H", "symbol": "v_W–H_i", "charge": "-1", "space_group_of_the_host": "P6_3/mmc", "series": ["Local modes of an interstitial H paired with another defect, in bulk 2H-WSe₂", "Local modes of v_W–H_i in bulk 2H-WSe₂, by charge", "Local modes of v_W–H_i(-1) across hosts"], "method": "Every value is calculated by DFT, and not measured, in the plane-wave PAW program VASP 6.6.1, and is in the meta-GGA r²SCAN unless it's under another method's name. The cell has 120 sites, on the measured lattice (Schutte et al., Journal of Solid State Chemistry, 1987, doi:10.1016/0022-4596(87)90057-0), with one mean-value k-point, a cutoff of 500 eV and the PAW files H_GW, Se_GW and W_sv_GW. Its charge has a uniform background, and its forces no correction for that. Each run began with a rough one in PBEsol, from neutral atoms, whose mismatch in charge can set off a BRMIX warning there. The form and spin that it starts from were the lowest at this charge in HSE06, in a search of many sites, shapes and spins in our DFT code, on an earlier build, in which this charge is stable for some Fermi levels. That leaves out states whose carrier spreads into the host's bands. Such a search misses a lower form in about 4% of cases. r²SCAN relaxed that start, and moved the light atom (H#1) by ±0.02 Å along three axes. The other force constants began as the perfect supercell's in r²SCAN, with guessed springs for new bonds. Those that a local mode needs were then calculated, by further moves along it, until at least 95% of it lay along calculated moves. That analysis is by our own code. To compare methods, the GGAs PBEsol and RPBE were each set to relax the defect in that cell, and to move it there along the highest of those modes, up to three (only the highest of a degenerate set), allowing for a small change in their shape. All keep that one lattice. Each method's own would change its values. A stretch's anharmonic levels solve Schrödinger's equation on r²SCAN's curve along that mode alone. That leaves out its coupling to bends, rotation and the neighbours' own motion, which matters most for H between two atoms or in a strong hydrogen bond. There is no dispersion term, spin–orbit coupling, temperature or zero-point expansion of the lattice.", "lab_check": "For modes of H, r²SCAN passed a check against 43 measured lines, mostly stretches, in Si, Ge, III–V and II–VI compounds and oxides. Taking the anharmonic fundamental where one is given, it was 3.3% off on average and 12% at worst, and its changes between defects in one host were 15% off, with the right sign in all 61 that were over 3%. Ten of those stretches have only a harmonic value, which was 5% too high on average. With the same anharmonic shifts, HSE06 was about 4% off (mostly too high), PBEsol 6% (mostly too low) and RPBE 3%. Over both H and heavier atoms, 45 isotope shifts were 4.6% off. Most of the measured lines were read in abstracts, reviews and tables, and no mode in a gap of the host's bands was among them.", "known_error": "Most defects' modes in such crystals differ by under 3% between this cell and a smaller one. But among those for which the smaller was given up, as here, they differed by up to 15%, and no cell larger than this one was tried. Harder PAW files at 950 eV changed 115 defects' modes by 0.5% on average and 7% at most. Moving every atom changed three defects' by at most 0.2%. A mode near a band's edge can count as local in one cell and not in another, and one can be missed if it's weakly localised, above all in a gap, or if it lies mostly on a displaced neighbour. Under 1,000 cm⁻¹ HSE06's values, which come from its forces, are now and then rough. ", "definitions": "A local mode here lies outside the perfect crystal's phonon bands (over 1% above their top, or in a gap and 2.5% clear of them), and has at least 30% of its kinetic energy on the light atoms and their neighbours. The defect's other atoms may have modes of their own, which are given apart, and only where they were calculated and lie over 2% above the bands. The point group is that of the atoms within about 3 Å of the defect, to 0.05 Å. Modes that it makes degenerate are given as one, at their mean, since the cell's shape and its k-points can split them, and can lower the point group too. Wavenumbers are harmonic unless they're called anharmonic, and are for each element's commonest isotope. Whether a mode shows in infrared absorption or Raman scattering isn't calculated. A light atom's force constants and own wavenumbers are with every other atom held, along its three principal axes, and aren't lines of a spectrum. Its quartiles are those of the wavenumbers among which its kinetic energy along that axis is shared once all atoms move. Inside the host's bands these are rough, since they rest mostly on the perfect crystal's force constants, and are no sharp lines. A small v is a vacancy.", "notes": ["In the search another spin lay within about 0.1 eV, so its spin is undecided.", "A smaller cell, of 72 sites, was tried first and given up. A light atom's bond came out 1.5% off the search's.", "In a cell of 72 sites with one k-point the highest compared wavenumber moved by -6%, so the methods aren't compared there, and HSE06 wasn't run.", "Its values may then still depend on the cell's size and the k-points."], "structure_in_r²SCAN": {"shape": "One H lies between the sites, with 2 W at 1.85 to 1.86 Å. A 6-fold site of W is empty, 1.90 Å from the H.", "point_group": "C2v", "atoms_Å": {"H#1": "0.000 0.000 0.000", "W#2": "1.586 -0.961 -0.002", "W#3": "-1.581 -0.979 -0.004"}, "largest_force_left_eV/Å": 0.004}, "electrons_in_r²SCAN": {"net_spin_μB": 0, "least_gap_within_one_spin_at_the_k_point_eV": 0.37, "energies_of_other_net_spins_above_it_unrelaxed_eV": {"2 μB": 0.23}}, "top_of_the_host's_phonon_bands_in_r²SCAN": "313 cm⁻¹, from the force constants of a perfect cell of 120 sites. Those lack the long-range field of the longest longitudinal optical waves, which may lie higher, or in a gap. Without that field a gap among the optical bands can also close, and a mode in it then isn't listed.", "local_modes": [{"r²SCAN_wavenumber_cm⁻¹": 1284, "degeneracy": 1, "lies": "310% above the host's phonon bands", "motion": "H#1 moves to and fro between W#2 and W#3, lengthening one distance as it shortens the other: an asymmetric stretch.", "shares_of_its_kinetic_energy": {"H#1": 1.0}, "moves_for_a_longest_of_1": {"H#1": "-0.97 0.23 0.00"}, "changes_of_bonds_with_those_moves": {"H#1–W#2": 0.95, "H#1–W#3": -0.71}, "direction_of_H#1's_move": "90° from the c axis", "isotopes_in_r²SCAN": [{"change": "D in place of H at H#1", "wavenumber_cm⁻¹": 910, "shift_cm⁻¹": -373.9, "ratio_of_H's_to_D's": 1.411}], "anharmonic_in_r²SCAN": {"fundamental_cm⁻¹": "not given, as the stretch pulls on the neighbours too hard for one coordinate to describe it, which makes its harmonic value rough too", "change_in_W#2–H#1_in_Å_and_energy_in_eV": ["-0.392 0.890", "-0.196 0.163", "0.000 0.000", "0.196 0.112", "0.392 0.436", "0.587 1.003"]}, "by_method_cm⁻¹": {"r²SCAN": 1284, "PBEsol": 1258, "RPBE": 1270}, "methods'_range_as_%_of_their_mean": 2.0}, {"r²SCAN_wavenumber_cm⁻¹": 1256, "degeneracy": 1, "lies": "301% above the host's phonon bands", "shares_of_its_kinetic_energy": {"H#1": 0.99}, "moves_for_a_longest_of_1": {"H#1": "0.23 0.97 0.00"}, "changes_of_bonds_with_those_moves": {"H#1–W#2": 0.31, "H#1–W#3": 0.71}, "direction_of_H#1's_move": "90° from the c axis", "isotopes_in_r²SCAN": [{"change": "D in place of H at H#1", "wavenumber_cm⁻¹": 891, "shift_cm⁻¹": -365.5, "ratio_of_H's_to_D's": 1.41}], "by_method_cm⁻¹": {"r²SCAN": 1256, "PBEsol": 1219, "RPBE": 1242}, "methods'_range_as_%_of_their_mean": 3.1}, {"r²SCAN_wavenumber_cm⁻¹": 798, "degeneracy": 1, "lies": "155% above the host's phonon bands", "motion": "H#1 moves across its bonds to W#2 and W#3: a bend, or wag.", "shares_of_its_kinetic_energy": {"H#1": 0.99}, "moves_for_a_longest_of_1": {"H#1": "0.00 0.00 1.00"}, "direction_of_H#1's_move": "0° from the c axis", "isotopes_in_r²SCAN": [{"change": "D in place of H at H#1", "wavenumber_cm⁻¹": 567, "shift_cm⁻¹": -231.8, "ratio_of_H's_to_D's": 1.409}], "by_method_cm⁻¹": {"r²SCAN": 798, "PBEsol": 734, "RPBE": 761}, "methods'_range_as_%_of_their_mean": 8.4}], "light_atoms_in_r²SCAN": [{"atom": "H#1", "neighbours_Å": {"W#2": 1.854, "W#3": 1.859}, "angle_between_them_°": 117, "principal_axes": [{"axis": "-0.97 0.22 0.00", "force_constant_eV/Å²": 6.08, "own_wavenumber_cm⁻¹": 1281, "quartiles_cm⁻¹": [1280, 1280, 1280]}, {"axis": "0.22 0.97 0.00", "force_constant_eV/Å²": 5.82, "own_wavenumber_cm⁻¹": 1254, "quartiles_cm⁻¹": [1260, 1260, 1260]}, {"axis": "0.00 0.00 1.00", "force_constant_eV/Å²": 2.35, "own_wavenumber_cm⁻¹": 796, "quartiles_cm⁻¹": [800, 800, 800]}], "harmonic_zero_point_energy_saved_by_D_meV": 60}], "bonds_by_method_Å": {"mean from H#1 to W#2 and W#3": {"r²SCAN": 1.857, "PBEsol": 1.872, "RPBE": 1.867}}, "host_crystal": {"primitive_cell_Å": ["3.2820 0.0000 0.0000", "-1.6410 2.8423 0.0000", "0.0000 0.0000 12.9600"], "supercell_matrices": {"120 sites": [[0, -4, 0], [1, 0, 1], [-5, -3, 0]]}}, "run_times": ["r²SCAN relaxation, force constants and local modes, in VASP, in the small cell (72 atoms): 2,913 s on 16 vCPUs (AMD EPYC).", "r²SCAN relaxation, force constants and local modes, in VASP, in the main cell (120 atoms): 2,775 s on 32 vCPUs (Intel Xeon).", "r²SCAN relaxation and displacements, in VASP, in the small cell (72 atoms): 1,240 s on 16 vCPUs (AMD EPYC).", "PBEsol relaxation and displacements, in VASP, in the main cell (120 atoms): 1,276 s on 32 vCPUs (AMD EPYC).", "RPBE relaxation and displacements, in VASP, in the main cell (120 atoms): 912 s on 32 vCPUs (AMD EPYC).", "r²SCAN single point at another spin, in VASP, in the main cell (120 atoms): 440 s on 32 vCPUs (AMD EPYC)."]}